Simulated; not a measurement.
{"formula": "Ba3AlSn2O9", "space_group": "P-3m1", "property": "optical response and colour of a metal", "method": {"name": "r²SCAN", "program": "dft", "known_error": "In our tests on 21 metals, its reflectance near 633 nm missed the measured one by 4 percentage points in the median, but by 19 to 28 in copper, TiN and AuAl₂, and in an earlier test by 38 in VN."}, "notes": ["The spectrum is that of independent particles, without local fields or spin–orbit coupling. The free electrons' damping isn't calculated, but taken as 0.1 eV. The transitions between bands are smeared by 0.1 eV, and their lifetimes, which would smooth peaks and dips, are left out.", "A reflectance is a flat surface's at normal incidence, and the colour is that of its mirror reflection in daylight. They and ε are means over polarisations. The film is free-standing and has that mean ε, and the sunlight is AM1.5G. The sphere is far smaller than the wavelength, and a value for a range is a mean over photon energy.", "These are the figures of the magnetic order that is given, and can change much with that order. The plasma energy and colour can be far off if the moments are false.", "The lowest plasmon is taken as the first energy at which ε₁ rises through zero with an ε₂ under 2, or under 5 if that zero is sharp. The strongest peak of energy loss can lie far higher.", "The remaining notes are on the crystal's structure and ground state.", "r²SCAN can give a metal moments that are too large, or that the real one lacks, and can choose the wrong order."], "caution": "The crystal's structure or ground state is in some doubt; see the notes after the results.", "values": {"unscreened_plasma_energy_of_free_electrons_eV": 1.3, "least_unscreened_plasma_energy_over_polarisations_eV": 1.16, "polarisation_of_plasmon_and_onset": "across c", "lowest_plasmon_eV": 0.94, "interband_onset_eV": null, "width_of_clear_window_above_plasmon_eV": 0.24, "reflectance_percent": {"450 nm": 10, "550 nm": 8, "633 nm": 6, "650 nm": 5}, "permittivity_at_633_nm": {"ε1": 2.7, "ε2": 0.16}, "interband_ε2": {"0.5 eV": 4.7, "0.75 eV": 1.8, "1 eV": 0.66, "1.25 eV": 1.3, "1.5 eV": 0.96, "2 eV": 0.11, "3 eV": 0.13, "5 eV": 0.69}, "colour_CIELAB": {"L*": 34, "a*": -2, "b*": -7, "C*": 7}, "sunlight_absorbed_by_an_opaque_piece_percent": 87, "daylight_through_a_10_nm_film_percent": 97, "width_of_hyperbolic_range_eV": 0.0, "absorption_of_a_small_sphere_in_water_um2_per_um3": {"400 to 700 nm": 0.78, "700 to 1350 nm": 4.8}, "mean_interband_ε2_from_800_to_2500_nm": 1.6}, "structure": {"cell": {"a": 5.741, "c": 7.044}, "sites": [["Ba", "1a", 0, 0, 0], ["Ba", "2d", "1/3", "2/3", 0.3355], ["Al", "1b", 0, 0, 0.5], ["Sn", "2d", "1/3", "2/3", 0.8252], ["O", "3e", 0.5, 0, 0], ["O", "6i", 0.1608, 0.8392, 0.6593]], "relaxed_in": "r²SCAN", "starting_structure": "a calculated one from the Alexandria database"}, "ground_state": {"method": "r²SCAN", "program": "dft", "energy_above_hull_meV_per_atom": 85, "magnetic_order": "ferromagnetic", "kind_of_order_is_decided_in_this_method": false}, "notes_on_the_results": {"notes": ["The free electrons' plasma energy is 1.30 eV (1.4 across c and 1.2 along c). The plasmon is given for light polarised across c, where the crystal conducts best. With the transitions between bands, the lowest plasmon lies at 0.94 eV, where that polarisation's ε₁ rises through zero and ε₂, with the free electrons' part, is 0.82. By axis, the lowest plasmons are: 0.94 eV across c and 0.91 eV along c.", "Up to 8 eV, the mean ε₂ of the transitions between bands has a local peak of 1.4 at 1.3 eV. For light polarised across c, the ε₂ of the transitions between bands is already over 1 at 0.3 eV, the lowest energy that is looked at, so no onset is given. But it falls under 1 higher up. Counting only energies below 5 eV, it stays there longest from 1.46 eV, and that stretch ends at 6.29 eV. It stays under 1 from the plasmon up to 1.18 eV, which is a clear window of 0.24 eV.", "Between 0.5 and 5 eV, a small sphere of it in water absorbs with its most prominent peak at 0.76 eV, where its cross-section for each volume is 35 μm² per μm³ and ε is −2.8 + 1.8i for the polarisation that absorbs most. The sphere's plasmon needs ε₁ near −3.5 and a small ε₂.", "The remaining notes are on the crystal's structure and ground state.", "The magnetic order is undecided, since a rougher run with opposed spins, which are slight within the atomic spheres, ended near or below parallel spins and wasn't followed up.", "The ground state's Fermi level lies about 0.3 eV below a gap of about 2.4 eV, with 1 hole between them for every 15 atoms. The crystal's carriers and moments are those of holes in its anions' p bands. A functional without exact exchange spreads such holes too far, and so can a hybrid on the same symmetric structure. A real crystal would probably trap them, on single anions or in bonds between two, and not be a magnetic metal."]}, "run_times": {"this_property": ["r²SCAN single point with independent-particle optics (15 atoms, 525 k-points, 136 bands, k·p interpolation between the k-points, spin-polarised): 54 s on 16 vCPUs (AMD EPYC)."]}}